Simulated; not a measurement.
{"formula": "K3SbS4", "space_group": "I-43m", "property": "infrared spectrum", "method": {"name": "r²SCAN+rVV10, from the harmonic vibrations at Γ and the Born charges, with the response to a field in r²SCAN", "program": "dft", "known_error": "In our tests of r²SCAN on 200 measured infrared and Raman lines of 41 crystals, half of the frequencies were within 1.6% and nine in ten within 7%, soft ones worst, but no intensity was compared with a measurement."}, "notes": ["By symmetry, the optical modes are A1 + E, seen in Raman spectra alone; 4T2, seen in both Raman and infrared spectra; and 2T1, seen in neither.", "Only a few kinds of bond are examined in naming a mode's motion, so it may also stretch others.", "The lines are at their harmonic, transverse frequencies. Stability away from Γ wasn't calculated. Intensities are areas, averaged over directions and for a mole of the formula as it's written. A relative one has the largest as 100, and is null where symmetry forbids the line. Only the main shares of the kinetic energy are given.", "The values leave out spin–orbit coupling.", "The remaining notes are on the crystal's structure and ground state.", "A real form can lie above another if it is made at high pressure or temperature. DFT can also misrank two forms, as r²SCAN puts rutile above anatase, and hcp Co above bcc.", "The gap in r²SCAN+rVV10 is typically 20 to 30% too narrow, by our tests."], "caution": "Some of these results are doubtful; see the notes after them.", "structure": {"cell": {"a": 7.654}, "sites": [["K", "6b", 0, 0.5, 0.5], ["Sb", "2a", 0, 0, 0], ["S", "8c", 0.1779, 0.1779, 0.1779]], "relaxed_in": "r²SCAN+rVV10", "starting_structure": "a calculated one from the Materials Project"}, "values": {"infrared_active_lines": 4, "strongest_line_cm-1": 207, "its_intensity_km_per_mol": 752, "total_intensity_km_per_mol": 1525, "highest_polar_longitudinal_frequency_cm-1": 378, "lines": [{"frequency_cm-1": 70, "symmetry": "T2", "relative_intensity": 16, "raman_active": true, "kinetic_energy": "K 79%, Sb 15%"}, {"frequency_cm-1": 86, "symmetry": "T1", "relative_intensity": null, "raman_active": false, "kinetic_energy": "K 66%, S 34%"}, {"frequency_cm-1": 147, "symmetry": "T2", "relative_intensity": 0, "raman_active": true, "kinetic_energy": "K 61%, Sb 21%, S 17%"}, {"frequency_cm-1": 163, "symmetry": "T1", "relative_intensity": null, "raman_active": false, "kinetic_energy": "S 66%, K 34%", "motion": "turns SbS₄ groups"}, {"frequency_cm-1": 187, "symmetry": "E", "relative_intensity": null, "raman_active": true, "kinetic_energy": "S 100%", "motion": "bends SbS₄ groups"}, {"frequency_cm-1": 207, "symmetry": "T2", "relative_intensity": 100, "raman_active": true, "kinetic_energy": "S 66%, K 28%", "motion": "bends SbS₄ groups"}, {"frequency_cm-1": 345, "symmetry": "A1", "relative_intensity": null, "raman_active": true, "kinetic_energy": "S 100%", "motion": "stretches Sb–S symmetrically"}, {"frequency_cm-1": 357, "symmetry": "T2", "relative_intensity": 86, "raman_active": true, "kinetic_energy": "S 76%, Sb 24%", "motion": "stretches Sb–S antisymmetrically"}]}, "ground_state": {"method": "r²SCAN+rVV10", "program": "dft", "energy_above_hull_meV_per_atom": 6, "magnetic_order": "none"}, "notes_on_the_results": {"notes": ["The second strongest line, at 357 cm⁻¹, is 86% as strong as the strongest, so a small error could make them change places.", "The Born charges, as means over directions and each element's atoms, are 1.19 for K, 2.91 for Sb and −1.62 for S. A line's dipole needn't follow from the mean Born charges, since their principal values run from −2.12 to −1.37 for S. A flat surface's strongest phonon polariton, at which the permittivity is −1, lies at 373 cm⁻¹, and most of its motion is that of lines of higher frequency than the one at 207 cm⁻¹.", "The stiffness against its softest strain is too small, or too uncertain, to tell whether the structure is mechanically stable.", "The remaining notes are on the crystal's structure and ground state.", "The crystal lies 6 meV per atom above another structure of this formula, a measured one (COD 8103946) in space group Cmc2_1."]}, "run_times": {"this_property": ["r²SCAN+rVV10 finite-difference Γ-point phonons with their ground state (8 atoms, 4×4×4 k-mesh): 29 s on 4 vCPUs (AMD EPYC 9R45).", "r²SCAN DFPT permittivity and Born charges with their ground state (8 atoms, 4×4×4 k-mesh, further k-points of its own for the field's response): 12 s on 4 vCPUs (Intel Xeon 6975P-C).", "Together these used 2.7 vCPU-minutes."]}}